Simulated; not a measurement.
{"formula": "Sc3TiNi8", "space_group": "R3m", "property": "orbital make-up of the electronic states", "method": {"name": "r²SCAN, with Löwdin's projections of the states", "program": "our DFT code", "known_error": "In our tests on 61 crystals, our DFT code and VASP agreed within 0.05 eV on a centre and 1 point on a share nine times in ten, but another choice of orbitals often changes a share by 10 to 60% of itself, and typically moves a centre by 0.1 eV, or by 0.3 for an early metal's d and 0.7 for a metal's p."}, "notes": ["Our DFT code projects the states on free atoms' orbitals, made orthogonal by Löwdin's method, and our own script averages over energy, so counts and shares are approximate.", "A shell's centre is the mean energy of the middle 80% of its filled states, over all its element's atoms, and its marks are the means around their 10% and 90% points. Its count includes its share of the bonds, so a formally empty shell has one too.", "Energies are from the Fermi level, and states are counted down to −12 eV, or −17 for Sc 3d and Ti 3d. A shell may have gaps between its marks, so its centre is a mean and needn't be a level. Weight in a distant band can pull a mark far out, and the centre too.", "Densities of states are of both spins, and are converged to about 5%, except beside narrow peaks and in dips. Those at the Fermi level are averaged over about 0.1 eV, so beside a steep edge they take in its tail.", "The rest of the states lies in shells that aren't named, such as most elements' outer s, or in no orbital, as between the atoms. Most metals' empty p shells aren't projected on, so their neighbours' counts and shares take in part of that weight.", "The d shell of Sc is wide enough to take in part of the neighbours' states, so its weight in the filled states and at the Fermi level can be too high."], "structure": {"cell": {"a": 4.805, "c": 23.573}, "sites": [["Sc", "3a", 0, 0, 0], ["Sc", "3a", 0, 0, 0.1265], ["Sc", "3a", 0, 0, 0.5035], ["Ti", "3a", 0, 0, 0.6267], ["Ni", "3a", 0, 0, 0.3141], ["Ni", "3a", 0, 0, 0.8139], ["Ni", "9b", 0.1661, 0.8339, 0.8988], ["Ni", "9b", 0.1675, 0.8325, 0.396]], "relaxed_in": "r²SCAN", "starting_structure": "a calculated one from the Alexandria database"}, "values": {"filled_shells": {"Sc 3d": {"electrons_per_atom": 2.0, "centre_eV": -2.42, "lower_mark_eV": -4.5, "upper_mark_eV": -0.4}, "Ti 3d": {"electrons_per_atom": 2.9, "centre_eV": -2.09, "lower_mark_eV": -4.2, "upper_mark_eV": -0.3}, "Ni 3d": {"electrons_per_atom": 8.8, "centre_eV": -2.22, "lower_mark_eV": -3.7, "upper_mark_eV": -0.8}}, "states_at_the_fermi_level_per_eV_per_atom": 0.82, "mean_states_per_eV_per_atom_in_ranges_from_the_fermi_level": {"−1.5 to 0 eV": 1.47, "−0.3 to 0 eV": 0.72, "0 to 0.3 eV": 0.73, "0 to 1.5 eV": 1.14}, "shares_at_the_fermi_level_percent": {"Ni 3d": 47, "Sc 3d": 18, "Ti 3d": 12, "the rest": 23}, "states_at_the_fermi_level_per_eV_per_atom_of_its_element": {"Sc 3d": 0.61, "Ti 3d": 1.18, "Ni 3d": 0.58}}, "ground_state": {"method": "r²SCAN", "program": "our DFT code", "energy_above_hull_meV_per_atom": 39, "magnetic_order": "none"}, "notes_on_the_results": {"notes": ["Within 1.5 eV of the Fermi level the density of states, per eV and atom and averaged over about 0.1 eV, is highest (3.02) at −1.30 eV. It stays above half of that from −1.53 to −0.88 eV, which reaches beyond those 1.5 eV. Within 1.5 eV of the Fermi level it is lowest (0.68) at +0.15 eV."]}, "run_times": {"this_property": ["Our DFT code, r²SCAN single point with density of states (12 atoms, 9×9×9 k-mesh, 16×16×16 k-mesh for the density of states): 81 s on 16 vCPUs (AMD EPYC)."]}}